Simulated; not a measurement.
{"formula": "FeRu3Si2", "space_group": "P4/mmm", "property": "relaxed structure and formation energy", "method": {"name": "r²SCAN", "program": "dft", "known_error": "On magnetic metals in our tests, it missed measured formation enthalpies by 0.08 eV per atom and volumes by 2% on average. Its competing phases and elements may have used any of our builds. Put on one zero, their energies agreed within 0.13 meV per atom in nine of ten, but about one magnetic run in fifty ended in another state."}, "notes": ["A learned potential took the relaxation's first steps, and DFT finished it. No distortion of lower symmetry was looked for, except any that an order of spins or orbitals brings, so the crystal may be unstable against one.", "The hull is built from a list of measured and predicted phases of these elements, in the same method. Most of those were relaxed by a learned potential and then loosely by DFT, which in a few left the potential's cell as it was.", "In our tests the cohesive energies of 22 transition metals missed by 0.4 eV per atom on average, and a compound carries its elements' errors in proportion.", "The states at the Fermi level are averaged over about 0.1 eV.", "A label such as Ru1 counts that element's sites, in the structure's order.", "The formation energy is relative to ferromagnetic bcc Fe, hcp Ru and diamond Si.", "Our list of phases has no other structure of this formula, so none was compared.", "r²SCAN puts the magnetic metals Cr, Fe and Co too low in energy beside many of their compounds, so one that has been made can seem unstable, most of all where that element is among its competing phases. In our tests, the formation energies of CoSb, Co₂P, Zr₂Co, HfCo₂, FeGe, FeSi and Cr₃Si lay about 0.1 to 0.2 eV per atom above measured ones, but those of Pt's alloys with Cr or Fe (CrPt₃, FePt, FePt₃ and Fe₃Pt) lay about as far below.", "r²SCAN can give a metal moments that are too large, or that the real one lacks, and can choose the wrong order."], "values": {"formation_energy_eV_per_atom": -0.475, "energy_above_hull_meV_per_atom": 57, "cohesive_energy_eV_per_atom": 5.96, "band_gap_eV": 0.0, "states_at_fermi_level_per_eV_per_atom": 0.31, "unenhanced_sommerfeld_coefficient_mJ_per_K2_per_mol_of_atoms": 0.73, "density_g_per_cm3": 9.11, "volume_Å3_per_atom": 12.61, "magnetic_order": "antiferromagnetic", "kind_of_order_is_decided_in_this_method": true, "net_moment_μB_per_formula_unit": 0.0, "dimensions_of_bonding": 3, "is_polar": false, "nearest_neighbours_Å": {"Ru–Si": 2.48, "Fe–Ru": 2.6}, "neighbours": {"Fe": "8 Ru at 2.60 Å, 2 Si at 2.92 Å and 4 Fe at 2.93 Å", "Ru1": "8 Si at 2.55 Å and 6 Ru (2 at 2.85 and 4 at 2.93 Å)", "Ru2": "4 Si at 2.48 Å, 4 Fe at 2.60 Å and 6 Ru (1 at 2.85, 4 at 2.93 and 1 at 3.13 Å)", "Si": "8 Ru (4 at 2.48 and 4 at 2.55 Å), 1 Fe at 2.92 Å and 5 Si (4 at 2.93 and 1 at 2.97 Å)"}, "lowest_mixture_of_other_formulas": [{"formula": "FeRu4Si3", "space_group": "Im-3m", "share_of_atoms": 0.667, "formation_energy_eV_per_atom": -0.571, "structure_is_from": "our own calculations"}, {"formula": "Ru2FeSi", "space_group": "Fm-3m", "share_of_atoms": 0.333, "formation_energy_eV_per_atom": -0.456, "structure_is_from": "the Materials Project"}], "energy_above_that_mixture_meV_per_atom": 57}, "structure": {"cell": {"a": 2.929, "c": 8.822}, "sites": [["Fe", "1a", 0, 0, 0], ["Ru", "1d", 0.5, 0.5, 0.5], ["Ru", "2h", 0.5, 0.5, 0.1773], ["Si", "2g", 0, 0, 0.3315]], "relaxed_in": "r²SCAN", "before_relaxation": {"source": "a calculated one from the Alexandria database", "space_group": "P4/mmm", "cell": {"a": 2.941, "c": 8.927}, "sites": [["Fe", "1a", 0, 0, 0], ["Ru", "1d", 0.5, 0.5, 0.5], ["Ru", "2h", 0.5, 0.5, 0.1776], ["Si", "2g", 0, 0, 0.3324]]}}, "run_times": {"relaxation_and_ground_state": ["The learned potential PET-OMat, first guess at the structure, which DFT may not use (6 atoms): 12 s on 4 vCPUs (AMD EPYC).", "r²SCAN single point, 12 runs: from 7 s (6 atoms, 128 k-points, spin-polarised) to 21 s (12 atoms, 392 k-points, spin-polarised, light settings) on 4 vCPUs (AMD EPYC), summing to 2.4 min.", "r²SCAN single point, 5 runs (spin-polarised): from 8 s (12 atoms, 400 k-points, light settings) to 22 s (24 atoms, 192 k-points, light settings) on 16 vCPUs (AMD EPYC), summing to 70 s.", "r²SCAN relaxation, 3 runs (spin-polarised): from 8 s (12 atoms, 324 k-points, 4 steps) to 17 s (12 atoms, 320 k-points, 5 steps) on 16 vCPUs (AMD EPYC), summing to 34 s.", "r²SCAN single point with band energies (12 atoms, 576 k-points, bands at 169 k-points, spin-polarised): 22 s on 16 vCPUs (AMD EPYC).", "Together these used 44 vCPU-minutes."]}}